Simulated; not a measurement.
{"material": "amorphous Si₀.₉Mg₀.₁O₁.₉ on monolayer MoS₂", "family": "amorphous insulators on monolayer channels", "design": {"channel": "MoS2", "host": "Si", "guest": "Mg", "share": 0.1, "nitrogen": 0}, "what": "one periodic stack of amorphous Si₀.₉Mg₀.₁O₁.₉ and monolayer MoS₂, with two interfaces", "formula": "Mg4Mo12H8O88S24Si40", "method": "A stack is periodic, with one perfect trigonal prismatic sheet of 12 formula units between the two faces of a film of the insulator. The film was melted and quenched alone by the learned potential PET-MAD, with every mass set to 25 u, and four hydrogens on each face, which extra anions balance (two H₂O in an oxide). Restraints kept it within 21 Å, the anions apart, and each hydrogen on an anion near its face. That potential, with D3's dispersion, laid the sheet on the film and set the stack's height. Then r²SCAN+rVV10 relaxed its atoms for up to about eight steps at Γ, and r²SCAN at one other k-point lined up the sheet and the film's middle by the potentials at their atoms. The insulator's edges are medians over 6 cells of the glass alone, which PET-MAD quenched and r²SCAN relaxed. They are from PBE0 with 1/ε∞ of exact exchange, in one snapshot of PET-MAD's zero-point and 300 K vibrations. The sheet is cut from the 2H crystal, as r²SCAN+rVV10 relaxes that. Its edges are the free sheet's in HSE06, each moved as spin–orbit coupling moves r²SCAN's. The code is our DFT code, but for the crystal, the spin–orbit shifts and the glass's ε∞, which are VASP's.", "check_against_measurements": {"summary": "This method failed its check, against 20 barriers for holes by photoemission on MoS₂ and WS₂ of one or more layers. A change of insulator was 1.31 eV off (root mean square), where 0.5 was allowed and predicting no change gives 1.28. The values were 1.0 eV off, and the worst, one each of TiO₂ and ZnO, 2.5 eV. Three changes of channel on silica were 0.95 eV off, against 0.57. Six conduction edges by internal photoemission were from 0.4 eV too low to 1.4 eV too high. These figures are from before hydrogen was tethered to the anions in the melt. The channel's gap, which the barrier for electrons subtracts, is unchecked, as are the density, the permittivity and the bonds.", "properties": {}}, "caveats": ["The barriers rest on the dipoles of the film's faces, which the potential and the assumed amount of hydrogen set, and the standard errors leave that out. The potential feels no long-range field, and nothing keeps a film unpolarised. So a stack's barriers are for the film's middle, between faces whose own can differ by 2 eV. An insulator that is grown on a sheet may meet it quite differently, and its screening of the sheet's gap isn't included.", "A stack has a gap if r²SCAN gives it over 0.3 eV at its one k-point. The others are averaged in, and the mean is unsound if they are the majority.", "By our own rule, a cell is partly crystallised if its cations' strongest Bragg peak is over half a perfect crystal's. Glassy ones have 0.15 to 0.4 of it, and some lie between.", "The hybrid's gaps of these glasses can miss those of real films by about 2 eV either way. Silica's is 9.9 eV against a measured 8.9 (Afanas'ev and Stesmans, 2000).", "The quick quench leaves defects in some films, such as molecules of water, or silicon with under four anions."], "against_photoemission": "This very pair wasn't compared. In the check's SiO₂ on monolayer MoS₂, the insulator's conduction edge over the channel's valence edge is 1.41 eV above one group's measured value. In the check's SiO₂ on multilayer MoS₂, the insulator's conduction edge over the channel's valence edge is 0.97 eV above one group's measured value. This design may miss by another amount.", "this_stack": {"electron_barrier_ev": 2.913, "hole_barrier_ev": 3.863, "r2scan_gap_at_one_k_point_ev": 2.126}, "mean_of_all_stacks": {"electron_barrier_ev": 2.899, "hole_barrier_ev": 3.879, "percent_with_a_gap": 100.0}, "partly_crystallised": false, "strongest_bragg_peak_of_the_cations": 0.186, "closest_pair_across_without_hydrogen": {"atoms": "S–O", "angstrom": 3.02}, "hydrogens_on_no_anion": 0, "oxygens_with_two_or_more_hydrogens": 1, "silicons_with_under_four_anions": 0, "quench_ps": 14.1, "structure_from_learned_potential": {"lattice_angstrom": [[11.0, 0.0, 0.0], [-5.5, 9.526, 0.0], [0.0, 0.0, 28.385]], "sites_fractional": [["Mo", 0.1419, 0.6491, 0.0597], ["S", 0.8082, 0.3158, 0.0056], ["S", 0.8085, 0.316, 0.1152], ["Mo", 0.3093, 0.9831, 0.0605], ["S", 0.9749, 0.6494, 0.0056], ["S", 0.9758, 0.6496, 0.1149], ["Mo", 0.143, 0.1503, 0.0605], ["S", 0.8079, 0.8167, 0.006], ["S", 0.8093, 0.8163, 0.1149], ["Mo", 0.3067, 0.4812, 0.0591], ["S", 0.9761, 0.1492, 0.0056], ["S", 0.9762, 0.1503, 0.1152], ["Mo", 0.4745, 0.816, 0.0594], ["S", 0.1408, 0.4822, 0.0049], ["S", 0.1424, 0.4835, 0.1146], ["Mo", 0.4752, 0.3164, 0.0603], ["S", 0.143, 0.984, 0.0059], ["S", 0.1428, 0.9834, 0.1153], ["Mo", 0.6414, 0.6491, 0.0601], ["S", 0.3085, 0.3149, 0.0052], ["S", 0.3091, 0.3177, 0.1147], ["Mo", 0.809, 0.9831, 0.0605], ["S", 0.4753, 0.6491, 0.0047], ["S", 0.4712, 0.6473, 0.1132], ["Mo", 0.6421, 0.1499, 0.0604], ["S", 0.308, 0.8168, 0.005], ["S", 0.3081, 0.8149, 0.1145], ["Mo", 0.8082, 0.4822, 0.0605], ["S", 0.476, 0.1502, 0.0057], ["S", 0.4761, 0.1506, 0.1152], ["Mo", 0.9758, 0.8165, 0.0603], ["S", 0.6419, 0.4826, 0.0056], ["S", 0.6417, 0.4833, 0.1152], ["Mo", 0.9753, 0.3162, 0.0602], ["S", 0.6432, 0.9842, 0.0055], ["S", 0.6408, 0.982, 0.1149], ["O", 0.6497, 0.383, 0.5131], ["Si", 0.4259, 0.6842, 0.6969], ["O", 0.4251, 0.5335, 0.5152], ["O", 0.5944, 0.7891, 0.7026], ["O", 0.9537, 0.8308, 0.9156], ["O", 0.6339, 0.647, 0.7701], ["Si", 0.6755, 0.5611, 0.3166], ["O", 0.8571, 0.9567, 0.6749], ["Si", 0.7055, 0.9422, 0.6812], ["Si", 0.6212, 0.7762, 0.2568], ["Si", 0.2323, 0.7523, 0.3812], ["O", 0.0324, 0.0637, 0.7563], ["O", 0.9332, 0.1952, 0.8042], ["Si", 0.6687, 0.5438, 0.7409], ["O", 0.1946, 0.4514, 0.4583], ["O", 0.1249, 0.863, 0.4673], ["Si", 0.0857, 0.2117, 0.6015], ["Si", 0.722, 0.6138, 0.4157], ["O", 0.9185, 0.5599, 0.6768], ["O", 0.5231, 0.431, 0.3351], ["Si", 0.1414, 0.502, 0.3223], ["O", 0.8525, 0.3685, 0.5574], ["O", 0.6563, 0.7063, 0.4341], ["O", 0.3659, 0.9296, 0.2196], ["O", 0.8573, 0.6507, 0.447], ["Mg", 0.1794, 0.893, 0.2381], ["Si", 0.8675, 0.2948, 0.7926], ["Si", 0.4442, 0.6888, 0.5226], ["O", 0.9058, 0.7711, 0.6314], ["Si", 0.916, 0.1411, 0.4542], ["O", 0.3992, 0.1852, 0.3576], ["O", 0.6927, 0.0968, 0.545], ["O", 0.0677, 0.1957, 0.4293], ["O", 0.5174, 0.7647, 0.8206], ["O", 0.9374, 0.2087, 0.596], ["Si", 0.025, 0.7115, 0.4461], ["Si", 0.179, 0.3562, 0.4123], ["O", 0.2689, 0.7771, 0.8184], ["O", 0.0741, 0.66, 0.7559], ["Mg", 0.1241, 0.2181, 0.2514], ["O", 0.4938, 0.7382, 0.5756], ["O", 0.9792, 0.9909, 0.8435], ["O", 0.1798, 0.3009, 0.5562], ["O", 0.9356, 0.1854, 0.2518], ["O", 0.7692, 0.9252, 0.7865], ["O", 0.2884, 0.6672, 0.516], ["O", 0.6424, 0.9494, 0.6306], ["Si", 0.4562, 0.3326, 0.3894], ["O", 0.4386, 0.9472, 0.5848], ["O", 0.6965, 0.5844, 0.6849], ["Si", 0.9333, 0.5363, 0.7328], ["O", 0.7644, 0.6554, 0.3607], ["O", 0.0082, 0.7559, 0.8346], ["O", 0.3804, 0.7541, 0.6543], ["O", 0.8969, 0.4553, 0.2194], ["O", 0.7088, 0.0666, 0.7125], ["O", 0.0299, 0.7156, 0.2555], ["O", 0.1059, 0.025, 0.2469], ["O", 0.2902, 0.7065, 0.4265], ["O", 0.5923, 0.1285, 0.3794], ["O", 0.1744, 0.9251, 0.7721], ["Si", 0.4493, 0.2522, 0.7173], ["O", 0.6984, 0.2013, 0.7864], ["Si", 0.6651, 0.769, 0.8075], ["O", 0.4361, 0.0003, 0.304], ["O", 0.8272, 0.9716, 0.4628], ["Si", 0.4941, 0.2635, 0.4952], ["O", 0.5993, 0.637, 0.2863], ["O", 0.0714, 0.7113, 0.3905], ["O", 0.3515, 0.6842, 0.7458], ["O", 0.7548, 0.7465, 0.8494], ["O", 0.2168, 0.4452, 0.2876], ["O", 0.7533, 0.5132, 0.6004], ["O", 0.6505, 0.0655, 0.2469], ["Si", 0.8559, 0.2235, 0.5506], ["O", 0.3265, 0.9286, 0.3862], ["Si", 0.3522, 0.3946, 0.6512], ["Si", 0.9756, 0.9331, 0.6492], ["O", 0.5407, 0.388, 0.7496], ["O", 0.4275, 0.22, 0.4423], ["Si", 0.5462, 0.0909, 0.5584], ["O", 0.4686, 0.1031, 0.5095], ["Si", 0.7147, 0.3828, 0.5658], ["Si", 0.4832, 0.9497, 0.256], ["Si", 0.1981, 0.5976, 0.4685], ["Si", 0.9308, 0.5544, 0.2662], ["O", 0.3827, 0.2811, 0.5261], ["Si", 0.9291, 0.0475, 0.7985], ["Si", 0.7898, 0.0747, 0.2729], ["O", 0.5536, 0.812, 0.488], ["O", 0.2233, 0.4837, 0.8563], ["O", 0.1167, 0.4122, 0.3715], ["Si", 0.6038, 0.094, 0.7453], ["Si", 0.8198, 0.6075, 0.6478], ["O", 0.5904, 0.2338, 0.5882], ["Si", 0.6688, 0.8535, 0.4465], ["O", 0.7682, 0.9138, 0.2699], ["Si", 0.1302, 0.7777, 0.7966], ["O", 0.9259, 0.3881, 0.7442], ["O", 0.1813, 0.295, 0.6473], ["O", 0.4922, 0.8052, 0.2668], ["O", 0.7725, 0.5233, 0.2854], ["O", 0.6333, 0.9193, 0.4006], ["O", 0.9947, 0.4886, 0.3052], ["O", 0.8077, 0.5449, 0.7606], ["Si", 0.349, 0.3947, 0.5484], ["Mg", 0.3076, 0.004, 0.4532], ["O", 0.3275, 0.3124, 0.2423], ["O", 0.0483, 0.5897, 0.472], ["Mg", 0.3965, 0.4576, 0.2883], ["Si", 0.1488, 0.0274, 0.7384], ["Si", 0.4412, 0.0652, 0.3543], ["O", 0.9352, 0.2217, 0.5034], ["Si", 0.485, 0.8458, 0.6116], ["O", 0.4262, 0.3055, 0.6669], ["O", 0.3884, 0.5256, 0.6856], ["O", 0.0989, 0.9603, 0.6864], ["O", 0.6013, 0.4491, 0.4179], ["O", 0.7762, 0.0962, 0.3295], ["O", 0.5262, 0.1593, 0.7139], ["O", 0.6174, 0.7249, 0.2032], ["O", 0.8246, 0.1798, 0.4188], ["Si", 0.4063, 0.7926, 0.7899], ["Si", 0.9249, 0.8292, 0.8599], ["O", 0.4866, 0.9509, 0.7695], ["Si", 0.7093, 0.0806, 0.3805], ["O", 0.2965, 0.1695, 0.7402], ["O", 0.2447, 0.6732, 0.3354], ["O", 0.9094, 0.3995, 0.8378], ["O", 0.0451, 0.0473, 0.6065], ["O", 0.3244, 0.3627, 0.3964], ["O", 0.4168, 0.4516, 0.5997], ["H", 0.5944, 0.7732, 0.1797], ["H", 0.3702, 0.2595, 0.2322], ["H", 0.0075, 0.9582, 0.2517], ["H", 0.8934, 0.367, 0.2252], ["H", 0.1275, 0.4634, 0.8529], ["H", 0.9805, 0.7662, 0.928], ["H", 0.8749, 0.4645, 0.8371], ["H", 0.2735, 0.5787, 0.8675]]}, "structure_after_r2scan": {"lattice_angstrom": [[11.0, 0.0, 0.0], [-5.5, 9.526, 0.0], [0.0, 0.0, 28.385]], "sites_fractional": [["Mo", 0.1359, 0.5735, 0.0636], ["S", 0.803, 0.2411, 0.0084], ["S", 0.8026, 0.2404, 0.1188], ["Mo", 0.3038, 0.9066, 0.064], ["S", 0.9694, 0.5735, 0.0085], ["S", 0.9697, 0.5737, 0.1186], ["Mo", 0.1357, 0.0729, 0.0638], ["S", 0.8014, 0.7379, 0.0089], ["S", 0.8035, 0.7393, 0.1185], ["Mo", 0.3017, 0.4058, 0.0634], ["S", 0.9697, 0.0733, 0.0086], ["S", 0.9687, 0.073, 0.1187], ["Mo", 0.4681, 0.7387, 0.0632], ["S", 0.1353, 0.4065, 0.0085], ["S", 0.1354, 0.4063, 0.1187], ["Mo", 0.469, 0.2398, 0.0635], ["S", 0.1373, 0.9062, 0.0092], ["S", 0.1365, 0.906, 0.1193], ["Mo", 0.6352, 0.5727, 0.0639], ["S", 0.3019, 0.239, 0.0086], ["S", 0.3022, 0.2396, 0.1186], ["Mo", 0.8032, 0.9061, 0.0633], ["S", 0.4687, 0.5722, 0.0083], ["S", 0.4669, 0.5714, 0.1183], ["Mo", 0.6362, 0.0751, 0.0631], ["S", 0.3021, 0.7399, 0.0085], ["S", 0.3028, 0.7391, 0.1188], ["Mo", 0.8029, 0.407, 0.0638], ["S", 0.4686, 0.0733, 0.0084], ["S", 0.4703, 0.0746, 0.1186], ["Mo", 0.9694, 0.7393, 0.0637], ["S", 0.6359, 0.4067, 0.0088], ["S", 0.6358, 0.4064, 0.1189], ["Mo", 0.9686, 0.2396, 0.0636], ["S", 0.636, 0.9067, 0.0084], ["S", 0.6354, 0.9081, 0.117], ["O", 0.6502, 0.4032, 0.5126], ["Si", 0.4284, 0.7056, 0.6968], ["O", 0.4296, 0.5545, 0.5138], ["O", 0.5969, 0.8119, 0.702], ["O", 0.9484, 0.8606, 0.9154], ["O", 0.6318, 0.6687, 0.7694], ["Si", 0.6745, 0.5771, 0.316], ["O", 0.86, 0.9787, 0.6733], ["Si", 0.7083, 0.9639, 0.68], ["Si", 0.6247, 0.7944, 0.2565], ["Si", 0.2306, 0.7689, 0.3803], ["O", 0.0374, 0.0885, 0.7542], ["O", 0.9371, 0.2202, 0.8012], ["Si", 0.6709, 0.5688, 0.7401], ["O", 0.1982, 0.4688, 0.4577], ["O", 0.1242, 0.8757, 0.4676], ["Si", 0.089, 0.2334, 0.6], ["Si", 0.7218, 0.6298, 0.4151], ["O", 0.9216, 0.5864, 0.6767], ["O", 0.521, 0.4482, 0.3343], ["Si", 0.1403, 0.5185, 0.322], ["O", 0.8535, 0.3891, 0.5568], ["O", 0.6584, 0.7238, 0.4342], ["O", 0.3597, 0.944, 0.2226], ["O", 0.8562, 0.6638, 0.4464], ["Mg", 0.1685, 0.9021, 0.2332], ["Si", 0.8665, 0.3163, 0.7913], ["Si", 0.4458, 0.7085, 0.5216], ["O", 0.9075, 0.7931, 0.6296], ["Si", 0.9166, 0.1593, 0.4539], ["O", 0.4026, 0.2025, 0.3562], ["O", 0.6944, 0.1175, 0.5446], ["O", 0.0678, 0.2125, 0.4288], ["O", 0.5241, 0.7934, 0.8198], ["O", 0.9407, 0.2311, 0.5952], ["Si", 0.0239, 0.7252, 0.4458], ["Si", 0.179, 0.3728, 0.4117], ["O", 0.275, 0.8077, 0.8173], ["O", 0.0763, 0.6824, 0.7569], ["Mg", 0.1219, 0.2332, 0.2492], ["O", 0.4924, 0.757, 0.5749], ["O", 0.9835, 0.0195, 0.8416], ["O", 0.1825, 0.3233, 0.5547], ["O", 0.9339, 0.2032, 0.2516], ["O", 0.7743, 0.9485, 0.7834], ["O", 0.2891, 0.6847, 0.5149], ["O", 0.644, 0.9686, 0.6293], ["Si", 0.4558, 0.3494, 0.388], ["O", 0.4399, 0.9675, 0.5843], ["O", 0.6991, 0.61, 0.6842], ["Si", 0.9349, 0.5626, 0.7329], ["O", 0.7632, 0.6715, 0.3602], ["O", 0.0165, 0.7882, 0.835], ["O", 0.3826, 0.776, 0.6543], ["O", 0.8847, 0.4539, 0.2211], ["O", 0.714, 0.091, 0.7106], ["O", 0.0239, 0.7223, 0.2517], ["O", 0.1021, 0.0396, 0.2437], ["O", 0.2897, 0.7232, 0.4254], ["O", 0.588, 0.1422, 0.3843], ["O", 0.178, 0.9487, 0.7694], ["Si", 0.4546, 0.2757, 0.7156], ["O", 0.6976, 0.2181, 0.7859], ["Si", 0.669, 0.7946, 0.8061], ["O", 0.452, 0.016, 0.3067], ["O", 0.8284, 0.9901, 0.4631], ["Si", 0.4954, 0.2829, 0.494], ["O", 0.5999, 0.6533, 0.2854], ["O", 0.0695, 0.7261, 0.39], ["O", 0.3534, 0.7001, 0.7461], ["O", 0.7603, 0.7741, 0.8476], ["O", 0.2152, 0.4607, 0.2876], ["O", 0.7536, 0.5328, 0.6004], ["O", 0.6484, 0.0766, 0.2444], ["Si", 0.8577, 0.2444, 0.55], ["O", 0.3219, 0.9449, 0.3855], ["Si", 0.3568, 0.4168, 0.6497], ["Si", 0.9781, 0.9553, 0.6471], ["O", 0.5466, 0.4106, 0.7482], ["O", 0.4265, 0.2368, 0.4415], ["Si", 0.5477, 0.1112, 0.5578], ["O", 0.4705, 0.1231, 0.5089], ["Si", 0.7156, 0.4034, 0.5653], ["Si", 0.4819, 0.9623, 0.2562], ["Si", 0.1992, 0.6141, 0.4675], ["Si", 0.9255, 0.5629, 0.2653], ["O", 0.3835, 0.2998, 0.5251], ["Si", 0.9329, 0.0723, 0.7959], ["Si", 0.7871, 0.0926, 0.2727], ["O", 0.5545, 0.8321, 0.487], ["O", 0.2315, 0.5368, 0.8485], ["O", 0.1163, 0.4306, 0.3716], ["Si", 0.6057, 0.1136, 0.7435], ["Si", 0.8215, 0.6307, 0.647], ["O", 0.5918, 0.254, 0.5877], ["Si", 0.6712, 0.8715, 0.4459], ["O", 0.7678, 0.9326, 0.2725], ["Si", 0.1352, 0.8047, 0.7964], ["O", 0.9212, 0.4112, 0.7433], ["O", 0.186, 0.3152, 0.6458], ["O", 0.4911, 0.8171, 0.2653], ["O", 0.7699, 0.5362, 0.2853], ["O", 0.6382, 0.9364, 0.3993], ["O", 0.9931, 0.5041, 0.3053], ["O", 0.8119, 0.5759, 0.7605], ["Si", 0.3517, 0.4155, 0.5468], ["Mg", 0.3052, 0.021, 0.4533], ["O", 0.3249, 0.3344, 0.2386], ["O", 0.0479, 0.6029, 0.4709], ["Mg", 0.3964, 0.4764, 0.2857], ["Si", 0.1529, 0.0514, 0.736], ["Si", 0.4431, 0.081, 0.3552], ["O", 0.937, 0.2419, 0.5028], ["Si", 0.4858, 0.8655, 0.6111], ["O", 0.4342, 0.3306, 0.6651], ["O", 0.3922, 0.5478, 0.6839], ["O", 0.1017, 0.9833, 0.6842], ["O", 0.5999, 0.4654, 0.4171], ["O", 0.7693, 0.1204, 0.3284], ["O", 0.5302, 0.1818, 0.7124], ["O", 0.6324, 0.7467, 0.2033], ["O", 0.8259, 0.1978, 0.4184], ["Si", 0.4075, 0.8128, 0.7894], ["Si", 0.9294, 0.8586, 0.8593], ["O", 0.4868, 0.9668, 0.7646], ["Si", 0.7083, 0.0987, 0.3806], ["O", 0.3004, 0.1939, 0.7375], ["O", 0.2435, 0.6902, 0.3345], ["O", 0.9104, 0.4194, 0.837], ["O", 0.0472, 0.0685, 0.6042], ["O", 0.3226, 0.3769, 0.3953], ["O", 0.4201, 0.4726, 0.5979], ["H", 0.6534, 0.8175, 0.1793], ["H", 0.3693, 0.287, 0.2249], ["H", 0.0034, 0.9759, 0.2493], ["H", 0.8957, 0.3733, 0.2271], ["H", 0.1309, 0.5001, 0.8501], ["H", 0.0112, 0.8351, 0.9303], ["H", 0.8751, 0.4838, 0.839], ["H", 0.2514, 0.4931, 0.8743]]}, "definitions": "The barrier for holes is the channel's valence edge less the insulator's, and that for electrons is the insulator's conduction edge less the channel's. By our own rule, the glass's valence edge passes over one filled level for every 20 anions, which in oxides usually puts it 0.2 to 0.7 eV under the highest, and with nitrogen can put it further. Its conduction edge passes over up to as many empty levels that are spread over fewer than ten atoms.", "run_times": ["r²SCAN and HSE06 on the channel in our DFT code, 2 runs (3 to 12 atoms): 8 to 30 s each on 16 vCPUs (AMD EPYC, Intel Xeon).", "melt, quench and vibrations of the glass with PET-MAD, 6 runs (116 atoms): 1,085 to 1,237 s each on 4 vCPUs (Intel Xeon).", "r²SCAN relaxation of the glass in our DFT code, 6 runs (116 atoms): 180 to 485 s each on 16 vCPUs (AMD EPYC, Intel Xeon).", "levels of the glass in our DFT code, once with HSE06 and twice with dielectric-dependent PBE0, 6 runs (116 atoms): 208 to 313 s each on 16 vCPUs (AMD EPYC).", "melt and quench of the film with PET-MAD, 16 runs (140 atoms): 2,086 to 3,187 s each on 4 vCPUs (AMD EPYC).", "relaxation of the sheet on the film with PET-MAD and D3, 16 runs (176 atoms): 376 to 740 s each on 4 vCPUs (AMD EPYC).", "r²SCAN+rVV10 relaxation of the stack in our DFT code, 16 runs (176 atoms): 54 to 127 s each on 16 vCPUs (AMD EPYC, Intel Xeon)."]}